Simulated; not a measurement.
{"formula": "ZrRu2", "space_group": "Fd-3m", "property": "orbital make-up of the electronic states", "method": {"name": "r²SCAN, with Löwdin's projections of the states", "program": "our DFT code", "known_error": "In our tests on 61 crystals, our DFT code and VASP agreed within 0.05 eV on a centre and 1 point on a share nine times in ten, but another choice of orbitals often changes a share by 10 to 60% of itself, and typically moves a centre by 0.1 eV, or by 0.3 for an early metal's d and 0.7 for a metal's p."}, "notes": ["Our DFT code projects the states on free atoms' orbitals, made orthogonal by Löwdin's method, and our own script averages over energy, so counts and shares are approximate.", "A shell's centre is the mean energy of the middle 80% of its filled states, over all its element's atoms, and its marks are the means around their 10% and 90% points. Its count includes its share of the bonds, so a formally empty shell has one too.", "Energies are from the Fermi level, and states are counted down to −12 eV, or −17 for Zr 4d. A shell may have gaps between its marks, so its centre is a mean and needn't be a level. Weight in a distant band can pull a mark far out, and the centre too.", "Densities of states are of both spins, and are converged to about 5%, except beside narrow peaks and in dips. Those at the Fermi level are averaged over about 0.1 eV, so beside a steep edge they take in its tail.", "The rest of the states lies in shells that aren't named, such as most elements' outer s, or in no orbital, as between the atoms. Most metals' empty p shells aren't projected on, so their neighbours' counts and shares take in part of that weight."], "caution": "The crystal's structure or ground state is in some doubt; see the notes after the results.", "structure": {"origin_choice": 2, "cell": {"a": 7.326}, "sites": [["Zr", "8a", 0.125, 0.125, 0.125], ["Ru", "16d", 0.5, 0.5, 0.5]], "relaxed_in": "r²SCAN", "starting_structure": "a calculated one from the Open Quantum Materials Database"}, "values": {"filled_shells": {"Zr 4d": {"electrons_per_atom": 2.9, "centre_eV": -2.5, "lower_mark_eV": -4.7, "upper_mark_eV": -0.6}, "Ru 4d": {"electrons_per_atom": 7.2, "centre_eV": -2.96, "lower_mark_eV": -5.0, "upper_mark_eV": -0.7}}, "states_at_the_fermi_level_per_eV_per_atom": 1.17, "mean_states_per_eV_per_atom_in_ranges_from_the_fermi_level": {"−1.5 to 0 eV": 0.96, "−0.3 to 0 eV": 0.74, "0 to 0.3 eV": 1.19, "0 to 1.5 eV": 1.07}, "shares_at_the_fermi_level_percent": {"Ru 4d": 71, "Zr 4d": 23, "the rest": 6}, "states_at_the_fermi_level_per_eV_per_atom_of_its_element": {"Zr 4d": 0.81, "Ru 4d": 1.26}}, "ground_state": {"method": "r²SCAN", "program": "our DFT code", "energy_above_hull_meV_per_atom": 114, "magnetic_order": "antiferromagnetic", "kind_of_order_is_decided_in_this_method": false}, "notes_on_the_results": {"notes": ["Within 1.5 eV of the Fermi level the density of states, per eV and atom and averaged over about 0.1 eV, is highest (1.38) at +1.00 eV. Within 1.5 eV of the Fermi level it is lowest (0.56) at −0.25 eV.", "The remaining notes are on the crystal's structure and ground state.", "Another structure of this formula, a measured one (COD 1539261) in space group P6_3/mmc, lies 34 meV per atom below the crystal.", "The magnetic order is undecided, since the lowest states are too close to rank with confidence. DFT often gives a metal weak moments that the real one lacks, so this one's may not be real.", "In its magnetic order, a distortion strains the crystal by up to 0.2%, which is averaged out in the structure that is given."]}, "run_times": {"this_property": ["Our DFT code, r²SCAN single point with density of states (12 atoms, 8×8×8 k-mesh, 15×15×15 k-mesh for the density of states, spin-polarised): 77 s on 16 vCPUs (Intel Xeon)."]}}